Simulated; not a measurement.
{"property": "capture of carriers at a defect's level", "host": "zinc-blende GaAs", "formula": "GaAs", "space_group": "F-43m", "defect": "Ag on a site of Ga", "symbol": "Ag_Ga", "level": "(-1/-2)", "series": ["Capture at the levels of Ag_Ga in zinc-blende GaAs", "Capture at the (-1/-2) level of Ag_Ga in zinc-blende GaAs, alone and with a neighbouring defect", "Capture at the (-1/-2) level of defects on a site of Ga in zinc-blende GaAs", "Capture at the (-1/-2) level of Ag on a cation's site, in several hosts"], "method": "Every value is calculated by DFT, and not measured, in our plane-wave PAW DFT code. Each is under its method's name: the screened hybrid HSE06; DD-r²SCAN, which is r²SCAN with a share of 1/ε∞ = 0.086 of unscreened exact exchange; the middle-range hybrid HISS; or plain r²SCAN, whose gap is too narrow. The cell has 216 sites, on r²SCAN's lattice, with one mean-value k-point and smooth cutoffs centred on 330 eV (HSE06 and HISS) and 420 eV (DD-r²SCAN and r²SCAN). The defect's runs and the band edges take large frozen cores for As. Each charge's start came from a search of many sites, shapes and spins in r²SCAN and HSE06. HSE06 relaxed those starts. To find two states that a downhill path joins, one charge's structure is then given the other charge and relaxed. Each method relaxed both states at those spins, and followed each along the line through the minima, with closed shells kept unpolarised. Lower electronic states were searched for at both minima's structures, and not at the other points. The points take a looser SCF tolerance than the default, which moved a test's energy by under 0.2 meV. Where the carrier leaves its orbital on the defect, the difference of the two curves is extended as a straight line. Levels have Kumagai and Oba's correction (Phys. Rev. B 89, 195205), and count from that method's own band edges. The ions beyond the cell are added, as a second vibration that a point charge displaces, to the relaxation energies, Huang–Rhys factors, light, barriers and cross-sections. Cross-sections follow Alkauskas, Yan and Van de Walle (Phys. Rev. B 90, 075202), on each method's anharmonic curves. All take HSE06's electron–phonon coupling with the bands within 26 meV of the edge, uncorrected for the cell's charge, and a point charge's Sommerfeld factor at HSE06's harmonic mean mass. That analysis is by our own code. There is no spin–orbit coupling, dispersion term, vibrational entropy or narrowing of the gap by vibrations.", "lab_check": {"result": "This kind missed most of the marks that were set before it was compared with measurements. Only its levels passed. The figures are HSE06's, mostly for Si, Ge and GaN, and no gate oxide or silicon nitride was checked.", "levels": "Passed in HSE06 and DD-r²SCAN, and missed in the other two. 55 of 57 were found, and missed by 0.13 eV on average (10% of the gap), and by up to 0.67. DD-r²SCAN's missed by 0.13, HISS's by 0.18 and r²SCAN's by 0.28. Differences within a host missed by 0.14 eV, which is 90% of their mean size, though those over 0.2 eV had the right sign in 93% of pairs. The only three in oxides (Ga₂O₃ and ZnO) were all about 0.4 eV too shallow (34 to 71% of their depth). HSE06's gaps of GaN and AlN are 8% too narrow, and the other hybrids' 5 to 16% too wide. Oxides' gaps may be further off.", "relaxation_energies": "Missed. 20 were too large by 0.17 eV on average (53% of the measured mean), as an offset and not a factor, and the other hybrids' were larger still. In GaN about 0.07 eV of that comes from how the measured ones are defined. Changes within a host were good to 28%, and those over 0.1 eV had the right sign in 96% of pairs. Ten phonon energies were 37% too low, largely as they leave out the ions beyond the cell.", "light": "Missed. All 16 energies were too low, by 0.45 eV on average (17%; DD-r²SCAN's missed by 12% and HISS's by 11%) and by up to 1.3 in ZnO, though changes over 0.2 eV within a host all had the right sign. Ten widths in GaN were within 11% on average, but their order was unreliable.", "cross_sections": "Missed badly. 30 of 44 got a value. The 16 that release under three times their relaxation energy were off by a median factor of 10, and by up to 10⁵. The other 14 were off by a median factor of about 6,000, and by up to 10¹⁰ or more, nearly all too low, as were all 7 at attractive centres.", "barriers": "Missed. The cross-sections' own had a value for only 11, which missed by 0.02 eV on average, or as much as their size. Of the 16 classical barriers on the curves, 8 were under 0.1 eV, and the rest were 0.12 to 2.3 eV. So a high barrier or a small cross-section here doesn't show that the real capture is slow."}, "known_error": "A random sample, of 69 levels of 25 defects, was repeated in HSE06 in a cell about twice as large, at one k-point. In gaps over 2 eV the levels moved by 0.3% of the gap on average, the relaxation energies by 1.5% of their mean and the barriers by 5% of theirs. In narrower gaps those were 1.3%, 7% and 27%, the last mostly in a few cases. Cross-sections typically moved under twofold, but at worst by over 10⁵ (in Ge). By the later, fuller set of those repeats, about one in nine distances between the minima, and one in seven Huang–Rhys factors, moved by 10% or more. Searching 26 crossings in all coordinates changed their barriers by about 20% of their mean, and lowered 5 by over 0.1 eV. In a small cell, VASP's HSE06 repeated 172 sums of the two relaxation energies to 0.3% of their mean in the wider gaps, and to 0.5% in the narrower. In one more it ended in another electronic state, and was 55% higher. A barrier that rests on an extended curve is rough. Searching 47 defects again, with three times the random moves, found a state that was over 0.1 eV lower at 5 of their 154 stable charges (3%), all in oxides.", "definitions": "Q is the mass-weighted distance along the straight line from the higher charge's minimum (x = 0) to the lower's (x = 1). A charge's relaxation energy is its energy at the other's structure above its own minimum. Its phonon energy is from the cell's curvature along Q about that minimum, and its Huang–Rhys factor counts the phonons in its relaxation. A barrier on the curves is the least classical energy at which the two states meet, with the carrier at its band's edge. Tunnelling or a crossing off the line can make a real activation energy far lower, and a repulsive centre's field adds to it. Marcus's is (released − λ)²/4λ, for the mean relaxation energy λ, where the two are within twofold. A capture is inverted if it releases more than the final charge's relaxation energy. Light's energies are vertical ones, between the level and that band's edge. They're given where they lie in the gap and both charges keep the carrier on the defect, and don't show that it glows. A width is at half height, for a Gaussian. It takes one vibration along the line for all those in the cell, and so is narrower than they would give wherever soft and stiff ones both take part. A cross-section is for direct capture by many phonons alone, into one final structure, and is the coefficient over √(3kT/m), with the density-of-states mass. It leaves out capture through excited or hydrogen-like states, other vibrations, Auger capture and light, so a real one can be far larger. The carrier is taken to be in its band, though many oxides trap holes by themselves. A host's atom between the sites, with an empty site beside it, has sometimes just swung aside by about 1 Å, with its bonds whole. A small v is a vacancy.", "notes_with_values_in_HSE06_unless_they_name_another_method": ["Some of these results are doubtful; see the notes after them."], "band_gap_eV": {"HSE06": 1.35, "DD-r²SCAN": 1.35, "HISS": 1.72, "r²SCAN": 0.96}, "level_above_valence_band_eV": {"HSE06": 0.58, "DD-r²SCAN": 0.62, "HISS": 0.67, "r²SCAN": 0.48}, "distance_between_the_minima_u½Å": {"HSE06": 2.1, "DD-r²SCAN": 1.96, "HISS": 2.13, "r²SCAN": 1.81}, "longest_move_of_an_atom_Å": {"HSE06": 0.07, "DD-r²SCAN": 0.07, "HISS": 0.08, "r²SCAN": 0.06}, "part_of_each_relaxation_energy_from_ions_beyond_the_cell_eV": 0.01, "states": [{"charge": -1, "net_spin_μB": 1, "structure_in_HSE06": "One Ag lies on a 4-fold site of Ga, with 4 As at 2.51 to 2.55 Å.", "relaxation_energy_eV": {"HSE06": 0.1, "DD-r²SCAN": 0.09, "HISS": 0.13, "r²SCAN": 0.08}, "phonon_energy_meV": {"HSE06": 13, "DD-r²SCAN": 13, "HISS": 14, "r²SCAN": 13}, "Huang_Rhys_factor": {"HSE06": 7.1, "DD-r²SCAN": 6.4, "HISS": 8.2, "r²SCAN": 5.2}}, {"charge": -2, "net_spin_μB": 0, "structure_in_HSE06": "One Ag lies on a 4-fold site of Ga, with 4 As at 2.51 Å.", "relaxation_energy_eV": {"HSE06": 0.11, "DD-r²SCAN": 0.1, "HISS": 0.14, "r²SCAN": 0.09}, "phonon_energy_meV": {"HSE06": 14, "DD-r²SCAN": 14, "HISS": 15, "r²SCAN": 13}, "Huang_Rhys_factor": {"HSE06": 7.7, "DD-r²SCAN": 6.8, "HISS": 8.6, "r²SCAN": 5.7}}], "electron_capture": {"reaction": "Ag_Ga(-1) + e⁻ → Ag_Ga(-2)", "centre": "repulsive", "energy_released_eV": {"HSE06": 0.77, "DD-r²SCAN": 0.73, "HISS": 1.05, "r²SCAN": 0.48}, "barrier_on_the_curves_eV": {"HSE06": 0.84, "DD-r²SCAN": 0.82, "HISS": 1.28, "r²SCAN": 0.38}, "Marcus's_barrier_eV": {"HSE06": 1.02, "DD-r²SCAN": 1.02, "HISS": 1.57, "r²SCAN": 0.49}, "emitted_light_eV": {"HSE06": 0.66, "DD-r²SCAN": 0.63, "HISS": 0.91, "r²SCAN": 0.39}, "its_width_at_0_K_eV": {"HSE06": 0.1, "DD-r²SCAN": 0.1, "HISS": 0.12, "r²SCAN": 0.09}, "absorbed_light_that_frees_the_carrier_eV": {"HSE06": 0.88, "DD-r²SCAN": 0.83, "HISS": 1.18, "r²SCAN": 0.55}, "doubts_on_the_cross_section": "In HSE06 the capture releases over three times its relaxation energy, where one vibration gives far too little, and other routes usually take over.", "direct_multiphonon_cross_section_at_300_K_cm²": {"HSE06": "under 1e-24", "DD-r²SCAN": "under 1e-24", "HISS": "under 1e-24", "r²SCAN": 2.3e-22}, "in_HSE06": {"coupling_eV_per_u½Å": 0.001, "coupling_taken_at": "Ag_Ga(-2)", "Sommerfeld_factor_at_300_K": 0.24}}, "hole_capture": {"reaction": "Ag_Ga(-2) + h⁺ → Ag_Ga(-1)", "centre": "attractive", "energy_released_eV": {"HSE06": 0.58, "DD-r²SCAN": 0.62, "HISS": 0.67, "r²SCAN": 0.48}, "barrier_rests_on_an_extended_curve_in": "HSE06, DD-r²SCAN, HISS and r²SCAN", "barrier_on_the_curves_eV": {"HSE06": 0.63, "DD-r²SCAN": 0.84, "HISS": 0.68, "r²SCAN": 0.82}, "Marcus's_barrier_eV": {"HSE06": 0.51, "DD-r²SCAN": 0.68, "HISS": 0.54, "r²SCAN": 0.49}, "emitted_light_eV": {"HSE06": 0.47, "DD-r²SCAN": 0.52, "HISS": 0.54, "r²SCAN": 0.4}, "its_width_at_0_K_eV": {"HSE06": 0.09, "DD-r²SCAN": 0.09, "HISS": 0.11, "r²SCAN": 0.07}, "absorbed_light_that_frees_the_carrier_eV": {"HSE06": 0.69, "DD-r²SCAN": 0.72, "HISS": 0.81, "r²SCAN": 0.56}, "doubts_on_the_cross_section": "In HSE06 the capture releases over three times its relaxation energy, where one vibration gives far too little, and other routes usually take over. An attractive centre often captures much faster through its hydrogen-like states.", "direct_multiphonon_cross_section_at_300_K_cm²": {"HSE06": 4.3e-20, "DD-r²SCAN": 6.9e-22, "HISS": 8.9e-21, "r²SCAN": 1.6e-20}, "its_range_among_the_hybrids_in_decades": 1.8, "in_HSE06": {"coupling_eV_per_u½Å": 0.02, "coupling_taken_at": "Ag_Ga(-1)", "Sommerfeld_factor_at_300_K": 8.7, "coefficient_at_300_K_cm³_per_s": 6.7e-13, "cross_section_cm²": {"150 K": 1.8e-22, "450 K": 1.6e-18}, "its_activation_energy_near_300_K_eV": 0.23}}, "agreement_between_methods": {"the_level_lies": {"in the gap's lower half": "HSE06, DD-r²SCAN and HISS", "in the gap's upper half": "r²SCAN"}, "the_lower_barrier_on_the_curves_is": {"the hole's": "HSE06 and HISS", "neither, within 0.05 eV or both too high": "DD-r²SCAN", "the electron's": "r²SCAN"}, "the_electron's_capture_is": {"inverted": "HSE06, DD-r²SCAN, HISS and r²SCAN"}, "the_hole's_capture_is": {"inverted": "HSE06, DD-r²SCAN, HISS and r²SCAN"}, "range_of_λ_among_the_hybrids_as_percent_of_its_mean": 31}, "atoms_in_HSE06": {"orbital_that_takes_the_carrier": "By Löwdin's projections at x = 0.5 and one k-point, which can make like atoms differ, it has 29% on As4 (mostly p), 9% on Ag1 (mostly d), 8% on As2 (mostly p) and 6% on As1 (mostly p), and 15% on the half of the atoms that is furthest from the defect.", "bonds_and_near_distances_that_change_most_Å_from_-1_to_-2": ["As4–Ag1 2.555 → 2.512", "As4–Ga3 2.441 → 2.400", "Ga4–As4 2.437 → 2.400", "As2–Ga1 2.436 → 2.400", "Ga2–As1 2.432 → 2.400", "As4–Ga5 2.425 → 2.401"], "columns": "atom | place at x = 0, in Å from the defect's middle | move to x = 1, in Å | moments at x = 0 and 1, in μB | Bader charges likewise", "nearest_atoms": ["Ag1 | 0.00 0.00 0.00 | 0.01 0.02 0.01 | 0.14 0.00 | 0.05 0.03", "As1 | 1.52 -1.40 -1.43 | -0.06 -0.03 -0.01 | 0.06 0.00 | -0.71 -0.71", "As2 | -1.43 -1.40 1.52 | -0.01 -0.03 -0.06 | 0.07 0.00 | -0.70 -0.71", "As3 | -1.43 1.49 -1.43 | 0.00 -0.02 -0.01 | 0.01 0.00 | -0.73 -0.71", "As4 | 1.48 1.45 1.49 | -0.02 0.02 -0.03 | 0.27 0.00 | -0.61 -0.71", "Ga1 | -2.79 -2.78 0.05 | -0.02 -0.04 0.01 | 0.02 0.00 | 0.81 0.81", "Ga2 | 0.06 -2.78 -2.80 | 0.01 -0.03 -0.02 | 0.02 0.00 | 0.81 0.81", "Ga3 | 2.83 2.83 0.00 | 0.01 0.02 0.07 | 0.02 0.00 | 0.80 0.81", "Ga4 | 0.00 2.84 2.84 | 0.07 0.01 0.00 | 0.02 0.00 | 0.81 0.81", "Ga5 | 2.86 0.01 2.86 | -0.02 0.07 -0.02 | 0.01 0.00 | 0.81 0.81"]}, "curves_in_HSE06": {"columns": "x | Q in u½Å | the cell's energy in eV above its own minimum, of Ag_Ga(-1) | of Ag_Ga(-2). Brackets mark a point that the curve leaves out, as one charge's electrons are changing their state there or before it, and a dash one that wasn't obtained.", "points": ["-5.41 | -11.39 | 2.586 | 3.728", "-3.94 | -8.28 | 1.392 | 2.281", "-2.57 | -5.40 | 0.599 | 1.222", "-1.25 | -2.63 | 0.142 | 0.495", "0.00 | 0.00 | 0.000 | 0.099", "0.25 | 0.53 | 0.005 | 0.056", "0.50 | 1.05 | 0.022 | 0.025", "0.75 | 1.58 | 0.049 | 0.006", "1.00 | 2.10 | 0.087 | 0.000", "2.19 | 4.60 | (0.267) | 0.141", "3.44 | 7.25 | – | 0.601", "4.73 | 9.95 | – | 1.399", "6.08 | 12.80 | – | 2.597"]}, "host_crystal": {"primitive_cell_Å": ["2.8340 -2.8341 0.0000", "-2.8340 0.0000 -2.8340", "2.8340 2.8341 0.0000"], "supercell_matrix": [[3, 6, 3], [3, 0, 3], [3, 0, -3]], "nearest_image_Å": 17, "means_over_directions_in_r²SCAN": {"optical_permittivity": 11.67, "static_permittivity": 13.6, "mean_longitudinal_optical_phonon_meV": 36}, "masses_of_one_band_and_valley_in_HSE06": {"electron": {"density_of_states": 0.061, "harmonic_mean": 0.061}, "hole": {"density_of_states": 0.58, "harmonic_mean": 0.13}}}, "notes_on_the_results": {"notes_with_values_in_HSE06_unless_they_name_another_method": ["In this host bonds that should be equal can come out slightly unequal. "]}, "run_times": ["HSE06 relaxation and search for lower electronic states in our DFT code, 3 runs (216 atoms): 30 to 41 s each on one H100.", "HSE06 in our DFT code: both charges' relaxations, the points of both curves, and the searches for lower electronic states (216 atoms): 320 s on one H100.", "HSE06 relaxation of the perfect supercell, and band edges in the primitive cell, in our DFT code (216 atoms): 11 s on one H200.", "HSE06 electron–phonon couplings with the band edges in our DFT code (216 atoms): 237 s on one H100.", "DD-r²SCAN in our DFT code: both charges' relaxations, the points of both curves, and the searches for lower electronic states (216 atoms): 446 s on one H100.", "DD-r²SCAN relaxation of the perfect supercell, and band edges in the primitive cell, in our DFT code (216 atoms): 17 s on one H200.", "HISS in our DFT code: both charges' relaxations, the points of both curves, and the searches for lower electronic states (216 atoms): 399 s on one H100.", "HISS relaxation of the perfect supercell, and band edges in the primitive cell, in our DFT code (216 atoms): 22 s on one H200.", "r²SCAN in our DFT code: both charges' relaxations, the points of both curves, and the searches for lower electronic states (216 atoms): 2,174 s on 32 vCPUs (AMD EPYC 9755).", "r²SCAN relaxation of the perfect supercell, and band edges in the primitive cell, in our DFT code (216 atoms): 30 s on 32 vCPUs (AMD EPYC)."]}